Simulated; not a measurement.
{"material": "amorphous Ga₅Hf₅Te₉₀ oxide", "family": "optical oxide films and glasses", "design": {"base": "Te", "second": "Hf", "second_percent": 5, "third": "Ga", "third_percent": 5, "fourth": null, "fourth_percent": 0}, "nominal_atomic_percent": {"Ga": 1.68, "Hf": 1.68, "O": 66.39, "Te": 30.25}, "method": "The learned potential PET-MAD-S 1.6 cooled 6 melts of about 101 atoms (starting temperature 2600 to 3000 K) at 58 to 67 K/ps, with its pressure corrected to DFT's, to 45% of their starting temperature, and then to 300 K in a few ps. r²SCAN+rVV10 then relaxed each glass's atoms and volume at 0 K. Springs kept the hot anions from pairing. So fast a quench leaves more disorder than a real glass has, and the composition may really crystallise or unmix. VASP then calculated the cells in r²SCAN+rVV10 at one k-point, without spin. A cell counts as relaxed if no force is over 0.15 eV/Å. A learned potential proposes how the ions follow a strain or a field, and directions in which it slides are pinned. That can leave one cell's modulus a fifth too high. The moduli are Voigt's averages, an upper bound. Neighbours are counted within 1.32 times the cation's usual distance to its three nearest anions, and their means are over the cations. The mean bond length averages each kind of bond's median. The formation energy is from the elements' crystals and molecules, whose runs had their own cutoff and k-meshes, with no correction. The electrons' responses are plain r²SCAN's. The spectrum is of independent electrons on a finer mesh, with the empty bands raised by HSE06's shift. Tauc's line is fitted where α is 30,000 to 200,000 per cm, and no gap is given where it ends well below the cells' lowest transitions. The index is at 633 nm, from ε∞ in a finite field, with that spectrum's dispersion.", "check_against_measurements": {"summary": "Against measurements on dense films and bulk glasses of oxides and oxynitrides, this method's mean error, and its root-mean-square error in a change, were: density 1% low and 5% (45 cases); Young's modulus 18% low and 21% (29 cases); index 1% high and 3% (34 cases); dielectric constant κ 3% low and 37% (76 cases); Tauc gap 13% low and 23% (31 cases, and 1 with no value). Over amorphous materials of all sorts, they were 1% high and 2% for 50 bond lengths, and 1% high and 13% for 53 coordination numbers. No formation energy or thermal conductivity was compared.", "properties": {"density": {"bar": "met", "least_change_taken_as_resolved": "12%"}, "Young's modulus": {"bar": "missed, with an error in a change of 21% (23% among films), against a bar of 11% and 64% for predicting no change", "least_change_taken_as_resolved": "26%"}, "refractive index": {"bar": "missed, with an error in a change of 4.1% among films, against a bar of 3.5% and 19% for predicting no change", "least_change_taken_as_resolved": "7%"}, "dielectric constant κ": {"bar": "missed, with an error in a change of 37% (45% among films), against a bar of 15% and 90% for predicting no change", "least_change_taken_as_resolved": "57%"}, "Tauc gap": {"bar": "missed, with an error in a change of 23%, against a bar of 9% and 39% for predicting no change", "least_change_taken_as_resolved": "26%"}, "mean bond length": {"bar": "missed, with an error in a change of 2.7% among films, against a bar of 2% and 22% for predicting no change", "least_change_taken_as_resolved": "4%"}, "mean coordination number": {"bar": "missed, with an error in a change of 13% (15% among films), against a bar of 10% and 69% for predicting no change", "least_change_taken_as_resolved": "17%"}}}, "density_g_per_cm3": {"mean": 5.67, "standard_error": 0.063, "cells": 6}, "youngs_modulus_gpa": {"mean": 48.808, "standard_error": 2.058, "cells": 6}, "refractive_index": {"mean": 2.178, "standard_error": 0.012, "cells": 4}, "static_dielectric_constant": {"mean": 23.346, "standard_error": 0.936, "cells": 4}, "tauc_gap_ev": {"mean": 3.473, "standard_error": 0.066, "cells": 4}, "mean_coordination": {"mean": 4.167, "standard_error": 0.053, "cells": 6}, "mean_bond_length_angstrom": {"mean": 1.966, "standard_error": 0.006, "cells": 6}, "formation_energy_ev_per_atom": {"mean": -1.255, "standard_error": 0.021, "cells": 6}, "reuss_lower_bound_on_youngs_modulus_gpa": 43.328, "neighbours": {"Ga": {"O": {"number": 4.9, "median_distance_angstrom": 1.921}}, "Hf": {"O": {"number": 6.6, "median_distance_angstrom": 2.116}}, "O": {"Ga": {"number": 0.122, "median_distance_angstrom": 1.921}, "Hf": {"number": 0.165, "median_distance_angstrom": 2.116}, "Te": {"number": 1.823, "median_distance_angstrom": 1.956}}, "Te": {"O": {"number": 3.995, "median_distance_angstrom": 1.956}}}, "spectrum": {"note": "Near and below the gap it includes the defect states that so fast a quench leaves.", "photon_energy_ev": [2.5, 3.0, 3.5, 4.0, 4.5, 5.0, 5.5, 6.0, 6.5], "epsilon_2": [0.0, 0.0, 0.033, 0.562, 1.668, 3.237, 4.548, 5.467, 5.723]}, "notes_on_the_results": {"remarks": ["HSE06's highest filled and lowest empty levels at Γ, which may be a defect's, lie 3.52, 3.53, 3.32, 3.81 eV apart in the cells. It puts the six levels on each side of the gap 0.86 eV further apart, on average, than r²SCAN does.", "Tauc's line is fitted to the cells' mean r²SCAN spectrum of independent electrons, raised by that much, where α is 30,000 to 200,000 cm⁻¹. α first reaches 10,000 cm⁻¹ at 3.75 eV and 100,000 cm⁻¹ at 4.35 eV.", "The cells' own indices are 2.148, 2.206, 2.181, 2.177, and those cells' mean density is 5.666 g/cm³."]}, "run_times": ["melt and quench on the learned potential PET-MAD-S 1.6 (with VASP's single points, to correct its pressure), 6 runs (99 to 101 atoms): 5,011 to 6,570 s each on 4 vCPUs (AMD EPYC, Intel Xeon).", "r²SCAN+rVV10 relaxation in VASP, 6 runs (99 to 101 atoms): 615 to 4,354 s each on 16 vCPUs (AMD EPYC, Intel Xeon).", "r²SCAN response to a field in VASP, 4 runs (101 atoms): 802 to 1,780 s each on 16 vCPUs (AMD EPYC, Intel Xeon).", "r²SCAN+rVV10 force constants in VASP, 4 runs (101 atoms): 1,060 to 1,456 s each on 16 vCPUs (AMD EPYC, Intel Xeon).", "r²SCAN+rVV10 elastic constants in VASP, 6 runs (99 to 101 atoms): 882 to 3,478 s each on 16 vCPUs (AMD EPYC, Intel Xeon).", "HSE06 levels in VASP, 4 runs (101 atoms): 155 to 244 s each on 16 vCPUs (AMD EPYC, Intel Xeon).", "r²SCAN optical spectrum in VASP, 4 runs (101 atoms): 380 to 1,371 s each on 16 vCPUs (AMD EPYC, Intel Xeon)."]}